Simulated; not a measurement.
{"formula": "NaMgAlCl6", "space_group": "P-31c", "property": "orbital make-up of the electronic states", "method": {"name": "r²SCAN, with Löwdin's projections of the states", "program": "our DFT code", "known_error": "In our tests on 61 crystals, our DFT code and VASP agreed within 0.05 eV on a centre and 1 point on a share nine times in ten, but another choice of orbitals often changes a share by 10 to 60% of itself, and typically moves a centre by 0.1 eV, or by 0.3 for an early metal's d and 0.7 for a metal's p."}, "notes": ["Our DFT code projects the states on free atoms' orbitals, made orthogonal by Löwdin's method, and our own script averages over energy, so counts and shares are approximate.", "A shell's centre is the mean energy of the middle 80% of its filled states, over all its element's atoms, and its marks are the means around their 10% and 90% points. Its count includes its share of the bonds, so a formally empty shell has one too.", "Energies are from the valence-band top, and states are counted down to −17 eV. A shell may have gaps between its marks, so its centre is a mean and needn't be a level. Weight in a distant band can pull a mark far out, and the centre too.", "The shares of the highest filled and the lowest empty state are means over any states that are degenerate with them. Those within 0.3 eV can differ, since a flatter band nearby can outweigh that state.", "The remaining notes are on the crystal's structure and ground state.", "The gap of a halide in r²SCAN is typically 25 to 35% too narrow, by our tests."], "caution": "Some of these results are doubtful; see the notes after them.", "values": {"filled_shells": {"Al 3p": {"electrons_per_atom": 1.5, "centre_eV": null, "lower_mark_eV": null, "upper_mark_eV": -2.5}, "Cl 3p": {"electrons_per_atom": 5.6, "centre_eV": -1.48, "lower_mark_eV": -3.3, "upper_mark_eV": -0.2}}, "shares_within_0.3_eV_of_the_valence_band_top_percent": {"Cl 3p": 99, "the rest": 1}, "shares_within_0.3_eV_of_the_conduction_band_bottom_percent": {"Cl 3p": 15, "the rest": 85}, "shares_of_the_highest_filled_state_percent": {"Cl 3p": 100}, "shares_of_the_lowest_empty_state_percent": {"Cl 3p": 10, "the rest": 90}}, "structure": {"cell": {"a": 6.25, "c": 12.166}, "sites": [["Na", "2b", 0, 0, 0], ["Mg", "2c", "1/3", "2/3", 0.25], ["Al", "2d", "2/3", "1/3", 0.25], ["Cl", "12i", 0.0192, 0.3716, 0.639]], "relaxed_in": "r²SCAN", "starting_structure": "a calculated one from the Alexandria database"}, "ground_state": {"method": "r²SCAN", "program": "our DFT code", "energy_above_hull_meV_per_atom": 25, "magnetic_order": "none"}, "notes_on_the_results": {"notes": ["Part of Al 3p lies far down, among the s bands, which pull its lower mark down to −13.9 eV, and can pull its centre too, which comes out at −8.00 eV, so neither is given as a value.", "The rest of the states lies in shells that aren't named, such as most elements' outer s, or in no orbital, as between the atoms. At the conduction-band bottom it is so large that the named shells are a poor description. Most metals' empty p shells aren't projected on, so their neighbours' counts and shares take in part of that weight."]}, "run_times": {"this_property": ["Our DFT code, r²SCAN single point with density of states (18 atoms, 75 k-points, 500-point k-mesh for the density of states): 23 s on 16 vCPUs (Intel Xeon)."]}}